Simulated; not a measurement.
{"formula": "Ba3Pa2As2O5", "space_group": "I4/mmm", "property": "refractive index and optical absorption", "method": {"name": "r²SCAN with spin–orbit coupling, by independent particles, with the shift that would give HSE06's gap without the coupling, and without excitons, local fields or phonons", "program": "dft", "known_error": "In our tests it missed 15 measured gaps of compounds of Tl, Pb or Bi by 0.4 eV on average, mostly too low, and eight refractive indices were 4% too high."}, "notes": ["Each transition is smeared by 0.1 eV, which limits how well an onset is placed.", "The remaining notes are on the crystal's structure and ground state.", "Few compounds of Pa have been made, so a missing competing phase is likelier than usual.", "The ground state's two gaps alone don't show whether spin–orbit coupling has inverted the bands.", "Where empty 5f levels set the gap, that in r²SCAN can be far narrower than a hybrid functional's, and we haven't tested it against measurement.", "With spin–orbit coupling a gap in r²SCAN is usually too narrow, unless the bands are inverted, so it needn't be nearer the real one than the gap without."], "caution": "Some of these results are doubtful; see the notes after them.", "structure": {"cell": {"a": 4.461, "c": 27.407}, "sites": [["Ba", "2a", 0, 0, 0], ["Ba", "4e", 0, 0, 0.1928], ["Pa", "4e", 0, 0, 0.4202], ["As", "4e", 0, 0, 0.3187], ["O", "2b", 0, 0, 0.5], ["O", "8g", 0, 0.5, 0.0699]], "relaxed_in": "r²SCAN", "starting_structure": "a calculated one from the Alexandria database"}, "values": {"refractive_index_at_long_wavelengths": 2.47, "electronic_permittivity": 6.11, "refractive_index_at_589_nm": 2.88, "refractive_index_at_589_nm_by_polarisation": {"across c": 2.74, "along c": 3.14}, "birefringence_at_long_wavelengths": 0.247, "birefringence_at_589_nm": 0.401, "abbe_number": null, "onset_of_direct_absorption_at_1_per_μm_eV": 1.86, "onset_above_band_gap_eV": 0.62, "onset_of_direct_absorption_at_10_per_μm_eV": 2.46, "direct_absorption_at_589_nm_per_μm": 4.8, "efficiency_of_an_ideal_solar_cell_0.5_μm_thick_by_direct_absorption_percent": 20.1}, "ground_state": {"method": "r²SCAN", "program": "dft", "energy_above_hull_meV_per_atom": 42, "magnetic_order": "none"}, "notes_on_the_results": {"notes": ["Every transition is moved up by 0.86 eV, which without the coupling would make the least direct gap 1.54 eV, as in HSE06. The coupling narrows r²SCAN's least direct gap by 0.22 eV, to 0.46 eV, which the shift makes 1.32 eV. It narrows r²SCAN's band gap by 0.30 eV, and the same change turns the 1.54 eV in HSE06 into 1.23 eV.", "Direct absorption that is under 1 per μm, but can still matter in a thick piece, begins at the least direct gap of 1.32 eV. The absorption at 589 nm is rough: near that height above the edge, a sum on this k-mesh without the coupling is up to 30% off the converged absorption. The absorption that is given below without the coupling is the converged one.", "The polarisations' onsets lie close together: their spread, from where one reaches 1 per μm to where all do, is 0.01 eV.", "Up to 8 eV, the mean ε₂, smoothed by 0.1 eV, has peaks of 4.5 at 3.4 eV and 5.8 at 6.3 eV.", "Light of 589 nm lies above the direct gap, so the index there is the real part of a complex one, which we haven't tested and which can change fast with the wavelength. The mean index rises by 0.1791 from 656 to 486 nm, for an Abbe number of 10.5, which doesn't count, since the crystal absorbs at or near those wavelengths.", "Sunlight (AM1.5G) offers 38.3 mA/cm² above the band gap of 1.23 eV, of which a film 500 nm thick on a mirror, with no reflection at its front, absorbs 23.5 by direct transitions. With only the radiative loss of a perfect absorber with that gap, a film's efficiency would be 20.1%. That is as uncertain as the absorption near the edge.", "Without the coupling, by the same functional and shift, absorption would reach 1 per μm at 2.08 eV, which is 0.54 eV above its band gap of 1.54 eV; at 589 nm the absorption would be 0.74 per μm and the index 2.92; a film's efficiency would be 18.7%.", "The shift exceeds the unshifted direct gap with the coupling, so the strength of the absorption near the edge is uncertain. r²SCAN misplaces the f levels of Pa, so the transitions from or to them are unreliable."]}, "run_times": {"this_property": ["HSE06 single point with band energies (12 atoms, 72 k-points, bands at 1 k-point): 77 s on 16 vCPUs (Intel Xeon).", "r²SCAN+SOC single point with band energies (12 atoms, 72 k-points, with a search for the band edges over many further k-points): 18 s on 16 vCPUs (Intel Xeon).", "r²SCAN+SOC ground state and band symmetries (12 atoms, 6×6×6 k-mesh): 1.8 min on 16 vCPUs (Intel Xeon).", "r²SCAN+SOC single point with independent-particle optics (12 atoms, 243 k-points, 6,561-point k-mesh for the optics, 182 empty bands): 86 min on 32 vCPUs (Intel Xeon).", "r²SCAN single point with independent-particle optics (12 atoms, 243 k-points, 6,561-point k-mesh for the optics, 149 bands): 92 s on 16 vCPUs (Intel Xeon).", "r²SCAN single point with independent-particle optics (12 atoms, 128 k-points, 64-point k-mesh for the optics, 149 bands, k·p interpolation between the k-points): 88 s on 4 vCPUs (Intel Xeon).", "Together these used 47 vCPU-hours."]}}